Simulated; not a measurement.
{"formula": "TmPt2Si2", "space_group": "I4/mmm", "property": "relaxed structure and formation energy", "method": {"name": "r²SCAN", "program": "our DFT code", "known_error": "On compounds of trivalent lanthanides with 4f in the core in our tests, it missed measured volumes by 1.5% and five formation enthalpies by 0.1 eV per atom on average. Its competing phases and elements may have used any of our builds. Put on one zero, their energies agreed within 0.13 meV per atom in nine of ten, but about one magnetic run in fifty ended in another state."}, "notes": ["A learned potential took the relaxation's first steps, and DFT finished it. No distortion of lower symmetry was looked for, except any that an order of spins or orbitals brings, so the crystal may be unstable against one.", "The values with spin–orbit coupling rest on a further run, with no atom moved. All the others leave it out. In our tests on six compounds, our DFT code and VASP differed by 0.01 eV per atom on average in the coupling's effect on the formation energy. The coupling's change in the states at the Fermi level is from a coarse mesh of k-points, which in our tests left it up to 0.06 per eV per atom off.", "The hull is built from a list of measured and predicted phases of these elements, in the same method. Most of those were relaxed by a learned potential and then loosely by DFT, which in a few left the potential's cell as it was.", "The states at the Fermi level are averaged over about 0.1 eV.", "The formation energy is relative to hcp Tm (taken without spin, though weak 5d moments would lower that metal by about 25 meV per atom in r²SCAN with 4f frozen), fcc Pt and diamond Si.", "A real form can lie above another if it is made at high pressure or temperature. DFT can also misrank two forms, as r²SCAN puts rutile above anatase, and hcp Co above bcc.", "Tm is calculated as trivalent, with its 4f electrons held in the core, so their moment and levels are left out. Its PAW file is pslibrary's, regenerated with an added f projector that was set by agreement with VASP.", "Holding 4f in the core leaves false steps in formation energy from one lanthanide to the next. The energy above the hull mostly cancels these steps. A frozen 4f shell overstates the lanthanides' contraction.", "Its values with spin–orbit coupling are our DFT code's without it, plus the changes that VASP finds in r²SCAN, since our DFT code can't add it with our PAW files that hold 4f electrons in the core."], "caution": "Some of these results are doubtful; see the notes after them.", "structure": {"cell": {"a": 4.147, "c": 9.767}, "sites": [["Tm", "2a", 0, 0, 0], ["Pt", "4d", 0, 0.5, 0.25], ["Si", "4e", 0, 0, 0.3825]], "relaxed_in": "r²SCAN", "before_relaxation": {"source": "a measured one from the Crystallography Open Database", "space_group": "I4/mmm", "cell": {"a": 4.12, "c": 9.859}, "sites": [["Tm", "2a", 0, 0, 0], ["Pt", "4d", 0, 0.5, 0.25], ["Si", "4e", 0, 0, 0.37]]}}, "values": {"formation_energy_eV_per_atom": -1.072, "energy_above_hull_meV_per_atom": 65, "band_gap_eV": 0.0, "states_at_fermi_level_per_eV_per_atom": 0.52, "unenhanced_sommerfeld_coefficient_mJ_per_K2_per_mol_of_atoms": 1.23, "density_g_per_cm3": 12.17, "volume_Å3_per_atom": 16.8, "magnetic_order_without_4f_moments": "none", "formation_energy_with_spin_orbit_eV_per_atom": -1.043, "band_gap_with_spin_orbit_eV": 0.0, "states_at_fermi_level_with_spin_orbit_per_eV_per_atom": 0.51, "dimensions_of_bonding": 3, "is_polar": false, "nearest_neighbours_Å": {"Si–Si": 2.29, "Pt–Si": 2.44, "Tm–Si": 3.15}, "neighbours": {"Tm": "8 Si at 3.15 Å and 8 Pt at 3.20 Å [2 more Si at 3.74 Å]", "Pt": "4 Si at 2.44 Å, 4 Pt at 2.93 Å and 4 Tm at 3.20 Å", "Si": "1 Si at 2.29 Å, 4 Pt at 2.44 Å and 4 Tm at 3.15 Å [1 more Tm at 3.74 Å]"}, "lowest_mixture_of_other_formulas": [{"formula": "Tm5Pt9Si7", "space_group": "P-6", "share_of_atoms": 0.525, "formation_energy_eV_per_atom": -1.237, "structure_is_by_analogy": true}, {"formula": "Tm3Pt4Si6", "space_group": "P2_1/m", "share_of_atoms": 0.325, "formation_energy_eV_per_atom": -1.076, "structure_is_by_analogy": true}, {"formula": "PtSi", "space_group": "Pnma", "share_of_atoms": 0.15, "formation_energy_eV_per_atom": -0.69, "structure_is_from": "the Materials Project"}], "energy_above_that_mixture_meV_per_atom": 30}, "measured": ["Measured at an unlisted temperature: a = 4.120 Å and c = 9.859 Å (Hiebl and Rogl, Journal of Magnetism and Magnetic Materials 50, 39, 1985; COD 1538202). The relaxed volume is 0.4% larger. In the measured cell, the relaxed fractional coordinates put every atom within 0.13 Å of its measured place. One Si atom's nearest Si in the measured crystal lies at 2.56 Å, and in the relaxed one those two lie 2.30 Å apart. Either the calculation or the measurement may be at fault, since published coordinates are often much less sure than the cell.", "Measured: volume 16.73 Å³/atom (diffraction)."], "notes_on_the_results": {"notes": ["In a separate calculation of its elastic constants at 0 K, a strain lowered the structure's energy, so it came out mechanically unstable. These values are for it undistorted.", "The crystal lies 65 meV per atom above another structure of this formula, one built by analogy with a form of ErPt₂Si₂, in space group P4/nmm. That structure has a formation energy of −1.137 eV per atom and 16.8 Å³ per atom, and is listed with 10 atoms in its primitive cell. On its own mesh of k-points, that structure's gap is zero in r²SCAN.", "The relaxed crystal is itself among the listed phases, one from the Materials Project, and the Materials Project or the COD lists a sample in its space group.", "No lower state came from starting with parallel or opposed spins."]}, "run_times": {"relaxation_and_ground_state": ["Our DFT code, r²SCAN single point, 13 runs: from 6 s (5 atoms, 400 k-points, light settings) to 24 s (10 atoms, 216 k-points, spin-polarised, light settings) on 4 vCPUs (AMD EPYC), summing to 2.4 min.", "Our DFT code, r²SCAN relaxation (5 atoms, 512 k-points, 4 steps): 10 s on 4 vCPUs (AMD EPYC).", "Our DFT code, r²SCAN single point with band energies (5 atoms, 512 k-points, bands at 284 k-points): 13 s on 4 vCPUs (AMD EPYC)."]}}